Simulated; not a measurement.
{"formula": "NbO2", "space_group": "P-1", "property": "relaxed structure and formation energy", "method": {"name": "r²SCAN", "program": "dft", "known_error": "On oxides and halides in our tests, it missed measured formation enthalpies by 0.07 eV per atom and volumes by 1% on average. Its competing phases and elements may have used one too. Put on one zero, their energies agreed within 0.13 meV per atom in nine of ten, but about one magnetic run in fifty ended in another state."}, "notes": ["A learned potential took the relaxation's first steps, and DFT finished it. No distortion of lower symmetry was looked for, except any that an order of spins or orbitals brings, so the crystal may be unstable against one.", "The hull is built from a list of measured and predicted phases of these elements, in the same method. Most of those were relaxed by a learned potential and then loosely by DFT, which in a few left the potential's cell as it was.", "In our tests the cohesive energies of 22 transition metals missed by 0.4 eV per atom on average, and a compound carries its elements' errors in proportion.", "The states at the Fermi level are averaged over about 0.1 eV.", "A label such as Nb1 counts that element's sites, in the structure's order.", "The formation energy is relative to bcc Nb and O₂ molecules."], "structure": {"cell": {"a": 5.118, "b": 5.162, "c": 5.438, "alpha": 101.13, "beta": 105.8, "gamma": 116.79}, "sites": [["Nb", "1a", 0, 0, 0], ["Nb", "2i", 0.1539, 0.7878, 0.5154], ["O", "2i", 0.0662, 0.3911, 0.2447], ["O", "2i", 0.1941, 0.2002, 0.7603], ["O", "2i", 0.3979, 0.0674, 0.2808]], "relaxed_in": "r²SCAN", "before_relaxation": {"source": "a calculated one from the Alexandria database", "space_group": "P-1", "cell": {"a": 5.166, "b": 5.255, "c": 5.499, "alpha": 101.59, "beta": 105.75, "gamma": 116}, "sites": [["Nb", "1a", 0, 0, 0], ["Nb", "2i", 0.1534, 0.7875, 0.5159], ["O", "2i", 0.0662, 0.3918, 0.2465], ["O", "2i", 0.1936, 0.2002, 0.7603], ["O", "2i", 0.3983, 0.0663, 0.281]]}}, "values": {"formation_energy_eV_per_atom": -2.704, "energy_above_hull_meV_per_atom": 89, "cohesive_energy_eV_per_atom": 6.74, "band_gap_eV": 0.0, "states_at_fermi_level_per_eV_per_atom": 0.23, "unenhanced_sommerfeld_coefficient_mJ_per_K2_per_mol_of_atoms": 0.55, "density_g_per_cm3": 5.42, "volume_Å3_per_atom": 12.75, "magnetic_order": "none", "dimensions_of_bonding": 3, "is_polar": false, "nearest_neighbours_Å": {"Nb–O": 1.95}, "neighbours": {"Nb1": "6 O (2 at 2.01 and 4 at 2.02 Å) [NbO₆ octahedron, angles 81 to 99°]", "Nb2": "6 O at 1.95 to 2.29 Å and 1 Nb at 2.60 Å [NbO₆ octahedron, uneven bonds, angles 75 to 104°]", "O1": "3 Nb (1 at 2.02, 1 at 2.04 and 1 at 2.05 Å)", "O2": "3 Nb (1 at 2.01, 1 at 2.03 and 1 at 2.17 Å)", "O3": "3 Nb (1 at 1.95, 1 at 2.02 and 1 at 2.29 Å, the nearest two 161° apart)"}, "lowest_mixture_of_other_formulas": [{"formula": "Nb12O29", "space_group": "C2/m", "share_of_atoms": 0.621, "formation_energy_eV_per_atom": -2.881, "structure_is_from": "the Materials Project"}, {"formula": "Nb2O3", "space_group": "R-3", "share_of_atoms": 0.379, "formation_energy_eV_per_atom": -2.586, "structure_is_by_analogy": true}], "energy_above_that_mixture_meV_per_atom": 66}, "measured": ["Measured on NbO2 (I41/a): band gap 0.88 eV.", "Measured on NbO2 (tetragonal, I41/a): cohesive energy 6.9272 eV per atom (0 K).", "Measured on NbO2 (I41/a): density 5.9 g/cm³ (X-ray).", "Measured on NbO2 (I41/a): density 5.9 g/cm³ (single crystal, 293 K).", "Measured on NbO2 (I41/a): formation enthalpy -790 kJ/mol.", "Measured on NbO2 (I41/a): formation enthalpy -798.15 kJ/mol (298 K).", "Measured on NbO2 (I41/a): formation enthalpy -796.2 kJ/mol (298 K).", "Measured on NbO2 (I41/a): volume 11.59 Å³/atom (diffraction).", "Measured on NbO2 (I41/a): volume 11.72 Å³/atom (diffraction).", "Measured on NbO2 (I41/a): volume 11.69 Å³/atom (diffraction)."], "notes_on_the_results": {"notes": ["Through its 6 O, Nb1 shares edges with 4 Nb, and corners with 4 Nb (Nb–O–Nb 161 to 176°). Through its 6 O, Nb2 shares edges with 5 Nb, and corners with 2 Nb (Nb–O–Nb 161 to 176°).", "The crystal lies 89 meV per atom above another structure of this formula, one from the Materials Project in space group I4_1/a. That structure has a formation energy of −2.793 eV per atom and 11.7 Å³ per atom, and is listed with 24 atoms in its primitive cell. On its own mesh of k-points, that structure's gap is 0.5 eV in r²SCAN (a full calculation, which looks between those k-points, may find it up to 1 eV narrower, or closed).", "No lower state came from starting with parallel or opposed spins."]}, "run_times": {"relaxation_and_ground_state": ["The learned potential PET-MAD, first guess at the structure, which DFT may not use (9 atoms): 13 s on 4 vCPUs (AMD EPYC).", "r²SCAN single point, 5 runs (9 atoms): from 8 s (252 k-points, light settings) to 14 s (100 k-points, spin-polarised) on 4 vCPUs (AMD EPYC), summing to 52 s.", "r²SCAN single point, 14 runs: from 6 s (9 atoms, 252 k-points, spin-polarised, light settings) to 13 s (18 atoms, 126 k-points, spin-polarised, light settings) on 16 vCPUs (AMD EPYC), summing to 2.3 min.", "r²SCAN relaxation (9 atoms, 392 k-points, 10 steps): 20 s on 16 vCPUs (AMD EPYC).", "r²SCAN single point with band energies (9 atoms, 448 k-points, bands at 970 k-points): 14 s on 16 vCPUs (AMD EPYC).", "Together these used 50 vCPU-minutes."]}}